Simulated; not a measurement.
{"material": "amorphous SiO₂/largely crystalline HfO₂ with an oxide layer of 50% Gd and 50% Nb", "family": "dipole layers between amorphous silica and largely crystalline hafnia", "design": {"dopant": "Nb", "codopant": "Gd", "share": 50}, "added_cations_1e14_per_cm2": {"Gd": 3.63, "Nb": 3.63}, "method": "Learned potentials made this structure. NEP89 quenched the two films, and PET-MAD relaxed them, and then, with every mass set to 25 u, melted the middle of the stack at 5000 K, held it at 3200 K for 4.5 ps, cooled it to 1400 K in 9 ps and then to 100 K, and relaxed it. r²SCAN in VASP at 420 eV (PAW, Γ point, dipole correction) then relaxed it for up to 12 steps, towards 0.12 eV/Å. Atoms tagged 0 stayed where the potentials put them, and those tagged 2 moved as one body. A threshold shift is the vacuum step of a blank, which is the same stack with a layer of HfO₂, less this stack's. The learned potential is poor for open 4f shells, so it melted Y in place of Gd, and only the DFT relaxation tells the two apart. There Gd is trivalent, with its 4f electrons held in the core, so their levels are left out of the gap. Our DFT code has no PAW file of Eu, Gd or Yb with 4f in the core, so VASP calculated these cells. The undoped ones are our DFT code's.", "check_against_measurements": "This method missed its check: for six elements, differences between mean shifts were 0.32 V off, where 0.25 was allowed and predicting no change gives 0.44. That supports a large change's direction, and not its size. The other quantities are unchecked. Measured with Gd alone, in other stacks: about −0.35 V from a cap of unknown dose, though +0.11 V without the gate's silicon overlayer (Caraveo-Frescas et al., Applied Physics Letters, 2012). No measured shift was compared for Nb.", "limits": "There is no silicon channel, gate metal or fixed charge, and the layer was put at the interface by hand. The potentials have no explicit long-range electrostatics. PET-MAD's energies favour large dipoles more than r²SCAN's do, so it probably exaggerates differences between layers. The slab's free faces can set its gap. The melt's height is fixed by an assumed volume for each oxide, which the added thickness mostly repeats.", "note": "This is one small glass. Its step scatters from glass to glass by 0.6 to 1.2 V, depending on the layer, so only the mean of many is a prediction. A state's shares are of its weight inside VASP's PAW spheres, and another division would give other shares.", "zero_of_the_shifts": "The blank only adds HfO₂ to HfO₂, which should shift nothing, yet its vacuum step lies 0.26 ± 0.05 V from that of the stack with no layer, for an unknown cause. So the zero of these shifts is unsure by about that much, and those from the blank were mostly more negative than the measured ones. This layer's mean shift is negative from the blank and positive from the stack with no layer, so the calculation doesn't show which way it moves a threshold.", "threshold_shift_of_all_cells_V": {"mean": -0.213, "standard_error": 0.074, "cells": 127, "mean_from_the_stack_with_no_layer": 0.05}, "r2SCAN": {"vacuum_step_hafnia_less_silica_eV": -0.329, "slab_gap_eV": 3.277, "highest_filled_state_shares": {"O": 0.95, "Si": 0.0, "Hf": 0.05, "Nb": 0.0, "Gd": 0.0}, "lowest_empty_state_shares": {"O": 0.16, "Si": 0.0, "Hf": 0.04, "Nb": 0.76, "Gd": 0.04}, "threshold_shift_V": -1.297, "largest_force_left_eV_per_angstrom": 0.254, "dopants": {"Gd": {"effective_coordination_number": 5.1, "oxygen_bond_angstrom": 2.273, "share_of_its_oxygens_on_Si": 0.26, "share_of_its_oxygens_on_Hf": 0.47}, "Nb": {"effective_coordination_number": 4.24, "oxygen_bond_angstrom": 1.921, "share_of_its_oxygens_on_Si": 0.12, "share_of_its_oxygens_on_Hf": 0.59}}, "Si_O_Si_bridges": 44, "oxygens_on_one_Si": 8, "O_O_bonds": 0}, "structure_from_the_learned_potentials": {"cell_angstrom": [10.5, 10.5, 30.0], "elements": "O Si O O O O O O O O O O O Si Si Si O O Si Si O O O O Si Si O Si Si O Si O Si O O O O Si O Si Si O O O Si O O O O O Si O O O O O O O Si O Si O Si O O Si Si Si Si O O O O Hf O O O Hf O O O Hf O O Hf O O Hf Hf O O Hf O O O O Hf O O O O Hf Hf O Hf O Hf Hf O Hf O O O Hf O O Hf O O Hf O O O Hf Hf O Hf O O O O Hf Hf O O Hf O O O O O Hf O O O O O O Nb O Gd Gd O O Nb O O Gd O O Gd Nb Nb O O O O O", "tags": "100110001110111100110010000011100110110001111101011010011110000111001100121121222111221122211111122121222221211212221121221121112212211221112221111111111111111111111111", "positions_angstrom": [[7.755, 8.316, 12.521], [8.002, 7.991, 6.354], [7.133, 3.147, 7.725], [7.78, 6.62, 9.832], [10.313, 4.577, 13.027], [8.863, 3.274, 5.818], [6.727, 7.056, 5.968], [1.797, 2.548, 8.804], [10.059, 7.148, 12.446], [2.045, 8.666, 12.759], [2.844, 6.647, 11.284], [3.029, 1.208, 6.89], [9.848, 9.89, 12.47], [6.28, 1.238, 11.243], [9.547, 3.393, 12.254], [2.676, 7.183, 12.827], [7.755, 9.486, 5.693], [6.931, 1.698, 5.469], [4.229, 3.395, 12.077], [2.912, 9.992, 12.405], [6.109, 5.636, 8.101], [7.339, 0.576, 7.829], [10.126, 3.424, 10.676], [2.779, 5.827, 8.706], [5.842, 5.8, 6.514], [6.678, 1.872, 8.596], [9.803, 2.257, 8.273], [6.895, 0.259, 6.27], [4.816, 9.421, 9.888], [1.684, 6.229, 13.662], [0.088, 6.067, 13.538], [10.271, 7.116, 8.486], [10.006, 3.238, 6.955], [4.886, 2.045, 11.48], [3.363, 3.04, 13.373], [5.298, 10.439, 6.272], [5.13, 5.766, 10.395], [6.65, 3.89, 13.729], [10.113, 4.796, 7.401], [2.876, 5.554, 7.106], [8.895, 7.682, 9.144], [7.117, 2.11, 10.124], [5.482, 4.365, 12.63], [5.992, 10.383, 10.391], [9.252, 8.454, 11.944], [10.003, 1.919, 12.766], [8.03, 8.326, 7.939], [3.333, 4.116, 10.908], [1.516, 6.285, 6.521], [3.919, 0.029, 13.557], [0.195, 0.691, 11.96], [4.183, 9.732, 8.438], [7.068, 0.92, 12.563], [0.881, 2.665, 6.306], [4.234, 6.1, 6.383], [9.338, 8.632, 10.343], [1.776, 0.63, 12.259], [3.686, 9.523, 11.04], [3.474, 5.591, 10.23], [3.01, 3.944, 6.913], [10.464, 6.344, 7.062], [6.355, 4.455, 5.698], [4.367, 0.51, 7.476], [9.341, 9.144, 15.124], [0.16, 0.934, 10.352], [6.193, 6.54, 9.432], [2.219, 2.569, 7.225], [7.271, 3.165, 6.113], [0.278, 2.347, 9.563], [5.556, 8.014, 9.593], [9.401, 7.14, 6.056], [5.075, 1.674, 8.378], [7.521, 4.613, 20.625], [9.262, 10.001, 24.103], [4.035, 1.792, 20.731], [0.535, 1.919, 20.899], [5.762, 8.537, 22.71], [9.294, 5.717, 20.42], [2.262, 0.76, 22.523], [2.263, 3.285, 22.712], [7.513, 0.794, 24.479], [3.686, 1.741, 14.832], [5.861, 4.305, 18.733], [0.582, 9.885, 20.598], [7.512, 7.419, 23.0], [4.011, 6.045, 24.471], [2.261, 7.09, 18.998], [5.756, 5.673, 20.434], [2.263, 10.002, 24.105], [4.014, 8.853, 24.531], [9.26, 0.754, 22.52], [5.732, 0.496, 20.345], [7.463, 1.915, 20.832], [9.896, 6.332, 14.996], [2.066, 4.263, 18.581], [7.526, 9.875, 20.665], [7.641, 3.144, 19.169], [4.013, 0.795, 24.475], [2.263, 8.535, 22.713], [6.288, 1.562, 18.524], [5.763, 6.011, 22.518], [2.251, 5.715, 20.416], [4.012, 2.17, 23.004], [9.262, 3.28, 22.715], [5.763, 4.754, 24.1], [7.509, 3.604, 24.53], [4.011, 7.421, 23.002], [0.445, 3.081, 19.253], [7.511, 8.853, 24.527], [4.051, 8.335, 19.101], [1.695, 1.562, 18.61], [0.514, 3.602, 24.53], [9.371, 7.056, 18.948], [5.763, 10.003, 24.103], [9.264, 8.532, 22.712], [0.51, 6.043, 24.48], [9.268, 0.44, 20.396], [5.916, 6.903, 18.861], [9.266, 6.004, 22.519], [2.341, 0.56, 20.322], [2.257, 6.009, 22.521], [4.013, 3.604, 24.53], [0.554, 4.593, 20.662], [0.548, 8.335, 19.268], [0.512, 7.415, 23.005], [4.095, 7.107, 20.834], [7.557, 8.384, 19.212], [2.348, 9.586, 18.683], [0.513, 8.851, 24.531], [7.512, 6.046, 24.471], [4.17, 5.327, 17.034], [2.262, 4.753, 24.103], [7.511, 2.167, 23.005], [0.509, 7.115, 20.914], [6.128, 8.517, 14.583], [0.513, 2.167, 23.004], [5.762, 3.287, 22.709], [4.307, 2.625, 16.823], [7.539, 7.156, 20.857], [9.267, 9.547, 18.847], [5.765, 0.761, 22.523], [9.263, 4.752, 24.104], [0.51, 0.792, 24.475], [0.46, 8.37, 17.151], [9.307, 4.323, 18.843], [7.682, 0.751, 16.005], [4.518, 8.105, 16.983], [7.982, 3.618, 12.769], [9.482, 7.748, 16.222], [1.961, 1.554, 15.543], [6.349, 5.719, 16.934], [7.596, 10.088, 14.098], [3.962, 4.637, 20.176], [5.817, 9.46, 18.9], [3.91, 3.964, 18.148], [6.028, 2.696, 14.654], [7.324, 3.449, 16.953], [1.359, 0.04, 16.89], [4.069, 7.336, 13.645], [2.565, 9.308, 15.553], [6.147, 6.906, 13.163], [4.36, 9.033, 15.436], [6.402, 1.852, 16.6], [6.796, 5.304, 14.583], [4.0, 9.8, 20.552], [9.289, 1.825, 18.908], [7.767, 7.516, 16.974], [4.992, 0.325, 15.873]]}, "structure_after_r2SCAN": {"cell_angstrom": [10.5, 10.5, 30.0], "elements": "O Si O O O O O O O O O O O Si Si Si O O Si Si O O O O Si Si O Si Si O Si O Si O O O O Si O Si Si O O O Si O O O O O Si O O O O O O O Si O Si O Si O O Si Si Si Si O O O O Hf O O O Hf O O O Hf O O Hf O O Hf Hf O O Hf O O O O Hf O O O O Hf Hf O Hf O Hf Hf O Hf O O O Hf O O Hf O O Hf O O O Hf Hf O Hf O O O O Hf Hf O O Hf O O O O O Hf O O O O O O Nb O Gd Gd O O Nb O O Gd O O Gd Nb Nb O O O O O", "tags": "100110001110111100110010000011100110110001111101011010011110000111001100121121222111221122211111122121222221211212221121221121112212211221112221111111111111111111111111", "positions_angstrom": [[8.009, 8.123, 12.447], [8.002, 7.991, 6.354], [7.133, 3.147, 7.725], [7.805, 6.61, 9.848], [10.534, 4.457, 12.986], [8.863, 3.274, 5.818], [6.727, 7.056, 5.968], [1.797, 2.548, 8.804], [10.341, 7.024, 12.365], [2.183, 8.57, 12.795], [2.828, 6.514, 11.3], [3.029, 1.208, 6.89], [10.06, 9.768, 12.447], [6.406, 1.092, 11.224], [9.764, 3.282, 12.223], [2.812, 7.086, 12.836], [7.755, 9.486, 5.693], [6.931, 1.698, 5.469], [4.385, 3.255, 11.999], [3.062, 9.852, 12.33], [6.109, 5.636, 8.101], [7.339, 0.576, 7.829], [10.259, 3.366, 10.647], [2.779, 5.827, 8.706], [5.842, 5.8, 6.514], [6.678, 1.872, 8.596], [9.803, 2.257, 8.273], [6.895, 0.259, 6.27], [4.891, 9.347, 9.822], [1.885, 6.12, 13.725], [0.297, 5.941, 13.506], [10.271, 7.116, 8.486], [10.006, 3.238, 6.955], [4.986, 1.871, 11.418], [3.605, 2.904, 13.348], [5.298, 10.439, 6.272], [5.16, 5.847, 10.439], [6.864, 3.733, 13.559], [10.113, 4.796, 7.401], [2.876, 5.554, 7.106], [8.895, 7.682, 9.144], [7.177, 2.036, 10.11], [5.7, 4.188, 12.451], [6.086, 10.262, 10.347], [9.498, 8.326, 11.905], [10.238, 1.82, 12.737], [8.03, 8.326, 7.939], [3.506, 4.02, 10.835], [1.516, 6.285, 6.521], [4.163, -0.12, 13.376], [0.361, 0.582, 11.899], [4.183, 9.732, 8.438], [7.236, 0.742, 12.508], [0.881, 2.665, 6.306], [4.234, 6.1, 6.383], [9.459, 8.596, 10.313], [1.958, 0.503, 12.095], [3.785, 9.284, 10.981], [3.511, 5.534, 10.223], [3.01, 3.944, 6.913], [10.464, 6.344, 7.062], [6.355, 4.455, 5.698], [4.367, 0.51, 7.476], [9.703, 9.0, 15.166], [0.203, 0.852, 10.297], [6.229, 6.524, 9.414], [2.219, 2.569, 7.225], [7.271, 3.165, 6.113], [0.312, 2.28, 9.537], [5.622, 7.992, 9.371], [9.401, 7.14, 6.056], [5.075, 1.674, 8.378], [8.047, 4.292, 20.355], [9.811, 9.614, 23.825], [4.585, 1.452, 20.456], [1.064, 1.562, 20.645], [6.311, 8.15, 22.432], [9.81, 5.41, 20.132], [2.811, 0.373, 22.245], [2.812, 2.898, 22.433], [8.062, 0.407, 24.201], [4.065, 1.508, 14.696], [6.332, 3.96, 18.553], [1.087, 9.558, 20.311], [8.06, 7.032, 22.722], [4.56, 5.658, 24.193], [2.806, 6.788, 18.785], [6.243, 5.31, 20.197], [2.812, 9.615, 23.826], [4.562, 8.466, 24.253], [9.809, 0.368, 22.242], [6.264, 0.166, 20.092], [8.025, 1.58, 20.565], [10.039, 6.162, 14.921], [2.524, 4.015, 18.417], [8.061, 9.556, 20.391], [8.174, 2.842, 18.933], [4.562, 0.408, 24.196], [2.812, 8.148, 22.434], [6.836, 1.26, 18.296], [6.312, 5.624, 22.24], [2.742, 5.374, 20.169], [4.561, 1.783, 22.726], [9.811, 2.893, 22.437], [6.311, 4.367, 23.822], [8.058, 3.218, 24.252], [4.56, 7.034, 22.723], [0.963, 2.774, 19.052], [8.06, 8.466, 24.248], [4.554, 8.012, 18.91], [2.285, 1.325, 18.406], [1.062, 3.215, 24.252], [9.918, 6.723, 18.584], [6.312, 9.616, 23.825], [9.813, 8.145, 22.434], [1.058, 5.656, 24.202], [9.794, 0.101, 20.12], [6.344, 6.603, 18.686], [9.815, 5.617, 22.241], [2.877, 0.224, 20.073], [2.806, 5.622, 22.243], [4.562, 3.217, 24.251], [1.041, 4.257, 20.455], [1.114, 8.006, 19.008], [1.061, 7.028, 22.727], [4.609, 6.746, 20.606], [8.025, 8.069, 18.975], [2.853, 9.297, 18.482], [1.062, 8.464, 24.253], [8.061, 5.659, 24.193], [4.592, 4.921, 16.838], [2.811, 4.366, 23.825], [8.06, 1.78, 22.727], [1.014, 6.764, 20.628], [6.472, 8.126, 14.447], [1.062, 1.78, 22.726], [6.311, 2.9, 22.431], [4.748, 2.18, 16.673], [8.11, 6.804, 20.573], [9.781, 9.212, 18.531], [6.314, 0.374, 22.244], [9.811, 4.365, 23.825], [1.059, 0.405, 24.197], [1.07, 8.029, 16.929], [9.834, 3.999, 18.608], [8.282, 0.716, 15.751], [4.921, 7.792, 16.799], [8.19, 3.482, 12.625], [9.88, 7.557, 16.251], [2.348, 1.35, 15.412], [6.736, 5.501, 16.7], [7.817, 9.848, 14.071], [4.444, 4.284, 19.998], [6.316, 9.156, 18.668], [4.363, 3.556, 18.001], [6.271, 2.553, 14.494], [7.788, 3.291, 16.721], [1.63, -0.145, 16.751], [4.281, 7.243, 13.518], [2.973, 9.229, 15.448], [6.36, 6.677, 12.886], [4.735, 8.75, 15.248], [6.872, 1.667, 16.38], [7.031, 5.144, 14.376], [4.53, 9.467, 20.337], [9.84, 1.501, 18.642], [8.07, 7.367, 16.896], [5.621, 0.033, 15.478]]}, "run_times": ["melt and quench of 2 cells with the learned potential PET-MAD, 64 runs (168 atoms): 2,176 to 6,065 s each on 4 vCPUs (AMD EPYC, Intel Xeon).", "r²SCAN relaxation in VASP, 128 runs (168 atoms): 936 to 8,833 s each on 16 vCPUs (AMD EPYC, Intel Xeon).", "HSE06 single point in VASP, 4 runs (168 atoms): 1,689 to 2,091 s each on 16 vCPUs (AMD EPYC)."]}